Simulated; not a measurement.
{"formula": "Zn3Ga", "space_group": "P2_1/m", "property": "plasma frequency and Fermi velocity", "method": {"name": "r²SCAN", "program": "The DFT code and BoltzTraP2 26.3.1", "known_error": "In our tests on 28 metals, its plasma frequencies missed the measured ones by 13% in the median and were mostly too high, most of all in the magnets Fe and FeSn, at 1.7 and 2.6 times the measured."}, "notes": ["BoltzTraP2 interpolated the bands from 1179 irreducible k-points. The sums over the Fermi surface are at 300 K, without spin–orbit coupling. The plasma frequency is Drude's, unscreened. All electrons are taken to have one mean free path λ, which isn't calculated. Correlations that make electrons heavier are left out."], "values": {"plasma_frequency_eV": 8.93, "rms_fermi_velocity_1e5_m_per_s": 14.2, "resistivity_times_mean_free_path_1e-16_ohm_m2": 9.37, "lowest_plasma_frequency_eV": 6.38, "highest_plasma_frequency_eV": 9.99, "resistivity_times_mean_free_path_along_best_axis_1e-16_ohm_m2": 7.65, "resistivity_times_mean_free_path_along_worst_axis_1e-16_ohm_m2": 15.8}, "structure": {"cell": {"a": 4.992, "b": 3.757, "c": 6.654, "beta": 90.07}, "sites": [["Zn", "2e", 0.1237, 0.25, 0.1412], ["Zn", "2e", 0.1247, 0.25, 0.6147], ["Zn", "2e", 0.6258, 0.25, 0.6168], ["Ga", "2e", 0.6252, 0.25, 0.1365]], "relaxed_in": "r²SCAN", "starting_structure": "a calculated one from the Open Quantum Materials Database"}, "ground_state": {"method": "r²SCAN", "program": "dft", "energy_above_hull_meV_per_atom": 53, "magnetic_order": "none"}, "notes_on_the_results": {"notes": ["The plasma frequency is 9.99 eV along c, 9.92 along b and 6.38 along a, with a root mean square of 8.93. On their own k-mesh, these sums have 0.23 states per eV and atom at the Fermi level.", "The resistivity times λ is 7.65 × 10⁻¹⁶ Ω m² along b, 7.93 along c and 15.8 along a, with a harmonic mean of 9.37."]}, "run_times": {"this_property": ["r²SCAN single point with band energies, 6 runs (8 atoms, 336 k-points): from 6 s (bands at 320 k-points) to 16 s (bands at 590 k-points) on 16 vCPUs, summing to 62 s.", "BoltzTraP2, band interpolation and Boltzmann transport, 3 runs (8 atoms, 6 bands): from 8 s (171 irreducible k-points) to 11 s (1,179 irreducible k-points) on 4 vCPUs (AMD EPYC), summing to 27 s.", "Together these used 18 vCPU-minutes."]}}